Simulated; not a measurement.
{"formula": "Li5SbS4", "space_group": "Immm", "property": "relaxed structure and formation energy", "method": {"name": "r²SCAN", "program": "dft", "known_error": "On compounds other than oxides and halides in our tests, it missed measured formation enthalpies by 0.06 eV per atom and volumes by 1.6% on average. Its competing phases and elements may have used any of our builds. Put on one zero, their energies agreed within 0.13 meV per atom in nine of ten, but about one magnetic run in fifty ended in another state."}, "notes": ["A learned potential took the relaxation's first steps, and DFT finished it. No distortion of lower symmetry was looked for, except any that an order of spins or orbitals brings, so the crystal may be unstable against one.", "The values with spin–orbit coupling rest on a further run, with no atom moved. All the others leave it out.", "The hull is built from a list of measured and predicted phases of these elements, in the same method. Most of those were relaxed by a learned potential and then loosely by DFT, which in a few left the potential's cell as it was.", "A label such as Li1 counts that element's sites, in the structure's order.", "The formation energy is relative to bcc Li, rhombohedral Sb and orthorhombic S₈.", "The relaxed crystal is itself among the listed phases, one from the Materials Project.", "The gap in r²SCAN is typically 20 to 30% too narrow, by our tests."], "values": {"formation_energy_eV_per_atom": -1.148, "energy_above_hull_meV_per_atom": 78, "cohesive_energy_eV_per_atom": 3.37, "band_gap_eV": 1.57, "gap_is_direct": false, "least_direct_gap_eV": 1.91, "density_g_per_cm3": 2.55, "volume_Å3_per_atom": 18.57, "magnetic_order": "none", "formation_energy_with_spin_orbit_eV_per_atom": -1.144, "band_gap_with_spin_orbit_eV": 1.52, "least_direct_gap_with_spin_orbit_eV": 1.86, "dimensions_of_bonding": 3, "is_polar": false, "nearest_neighbours_Å": {"Li–S": 2.42, "Sb–S": 2.73}, "neighbours": {"Li1": "4 S at 2.55 Å [LiS₄ square, angles 81 to 99°]", "Li2": "4 S (1 at 2.42, 2 at 2.50 and 1 at 2.54 Å) [LiS₄ tetrahedron, angles 103 to 115°]", "Sb": "6 S (4 at 2.73 and 2 at 2.82 Å) [SbS₆ octahedron]", "S1": "4 Li (2 at 2.42 and 2 at 2.55 Å) and 2 Sb at 2.73 Å", "S2": "6 Li (4 at 2.50 and 2 at 2.54 Å) and 1 Sb at 2.82 Å"}, "shortest_distances_of_other_pairs_Å": {"Li–Li": 2.79, "Li–Sb": 3.42, "Sb–Sb": 3.9}, "lowest_mixture_of_other_formulas": [{"formula": "Li3SbS3", "space_group": "Pna2_1", "share_of_atoms": 0.7, "formation_energy_eV_per_atom": -1.103, "structure_is_from": "the Materials Project"}, {"formula": "Li2S", "space_group": "Fm-3m", "share_of_atoms": 0.3, "formation_energy_eV_per_atom": -1.511, "structure_is_from": "the Materials Project"}], "energy_above_that_mixture_meV_per_atom": 78}, "structure": {"cell": {"a": 3.896, "b": 7.14, "c": 13.35}, "sites": [["Li", "2a", 0, 0, 0], ["Li", "8l", 0, 0.2095, 0.3216], ["Sb", "2d", 0.5, 0, 0.5], ["S", "4h", 0, 0.2686, 0.5], ["S", "4j", 0.5, 0, 0.2886]], "relaxed_in": "r²SCAN", "before_relaxation": {"source": "a calculated one from the Alexandria database", "space_group": "Immm", "cell": {"a": 3.913, "b": 7.152, "c": 13.451}, "sites": [["Li", "2a", 0, 0, 0], ["Li", "8l", 0, 0.2093, 0.322], ["Sb", "2d", 0.5, 0, 0.5], ["S", "4h", 0, 0.2698, 0.5], ["S", "4j", 0.5, 0, 0.289]]}}, "notes_on_the_results": {"notes": ["Through its 4 S, Li1 shares edges with 2 Li and 2 Sb, and corners with 8 Li (Li–S–Li 96°) and 4 Sb. Through its 4 S, Li2 shares edges with 3 Li and 2 Sb, and corners with 12 Li (Li–S–Li 96 to 160°) and 1 Sb. Through its 6 S, Sb shares edges with 10 Li and 2 Sb, and corners with 8 Li.", "Another structure of this formula, one from the Materials Project in space group Cmc2_1, lies 21 meV per atom below the crystal. That structure has a formation energy of −1.168 eV per atom and 18.5 Å³ per atom, and is listed with 20 atoms in its primitive cell. On its own mesh of k-points, that structure's gap is 1.7 eV in r²SCAN.", "No moments survive from a start with parallel spins.", "The band gap is indirect, from a point near k = (0.16, 0.5, 0.36) to the zone-boundary point k = (0, 0.5, 0.5). At their nearest, the two edges' k-points lie 0.27 Å⁻¹ apart. The least direct gap lies at the zone-boundary point k = (0, 0.5, 0.5). Here k is in the reciprocal axes of the conventional cell."]}, "run_times": {"relaxation_and_ground_state": ["The learned potential PET-MAD, first guess at the structure, which DFT may not use (10 atoms): 12 s on 4 vCPUs (AMD EPYC).", "r²SCAN single point, 3 runs (10 atoms): from 9 s (45 k-points) to 18 s (240 k-points) on 4 vCPUs (Intel Xeon), summing to 42 s.", "r²SCAN relaxation (10 atoms, 48 k-points, 6 steps): 18 s on 4 vCPUs (Intel Xeon).", "r²SCAN single point with band energies, 2 runs (10 atoms, 48 k-points): 10 s (bands at 32 k-points) and 18 s (bands at 74 k-points) on 4 vCPUs (Intel Xeon).", "r²SCAN+SOC single point with band energies (10 atoms, 45 k-points, bands at 11 k-points): 4 s on 16 vCPUs (AMD EPYC).", "Together these used 7.7 vCPU-minutes."]}}